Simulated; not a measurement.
{"series": "Capture at the (+1/0) level of Pt on a cation's site, in several hosts", "what_changes": "the host", "about": "These values are gathered from the members' own records, and the series may have further members that aren't given here. A pair of members is compared in the methods that have both. The methods disagree on it if two put it in opposite orders, each by more than any stated margin, and it's otherwise too close to tell if one is within that margin. Signs are counted likewise. A percentage is null where the mean size is within the margin. Agreement between methods doesn't show that they're right.", "quantities": [{"quantity": "the level above the valence band, in eV", "methods_and_checks": ["DFT, in supercells of 120 to 224 sites, with the screened hybrid HSE06, r²SCAN with 1/ε∞ of exact exchange (DD-r²SCAN), the middle-range hybrid HISS and plain r²SCAN. Each has its own band edges and its own curves, along the line between the two charges' minima. A small v is a vacancy. HSE06's levels passed their lab check, missing 55 measured ones, mostly in Si, Ge and GaN, by 0.13 eV on average (10% of the gap), while HISS's and r²SCAN's failed it. HSE06's differences within a host missed by 0.14 eV, nearly their own mean size, its only three in oxides were about 0.4 eV too shallow, and no gate oxide or silicon nitride was checked."], "members": [{"member": "Pt_Ga in In₀.₅Ga₀.₅As, with In and Ga in alternate (001) planes (the real alloy is mostly random)", "note": "Its own record has further notes."}, {"member": "Pt_Ga in zinc-blende GaAs", "note": "Its own record has further notes.", "HSE06": 0.2, "DD-r²SCAN": 0.23, "HISS": 0.2, "r²SCAN": 0.15}, {"member": "Pt_In in zinc-blende InP", "note": "Its own record has further notes.", "HSE06": 0.29, "DD-r²SCAN": 0.33}, {"member": "Pt_Cd in zinc-blende CdTe", "note": "Its own record has further notes.", "DD-r²SCAN": 0.45, "r²SCAN": 0.23}, {"member": "Pt_Ga in zinc-blende GaP", "note": "Its own record has further notes.", "DD-r²SCAN": 0.33, "r²SCAN": 0.2}, {"member": "Pt_Zn in wurtzite ZnO", "note": "Its own record has further notes.", "HSE06": 1.83, "DD-r²SCAN": 2.25, "HISS": 2.31, "r²SCAN": 0.99}, {"member": "Pt_Sn in rutile SnO₂", "HSE06": 0.82}, {"member": "Pt_Ga in crystalline InGaZnO₄, with Ga and Zn ordered in rows", "note": "Its own record has further notes.", "HSE06": 1.33, "DD-r²SCAN": 1.73, "HISS": 1.71, "r²SCAN": 0.54}, {"member": "Pt_Ga in wurtzite GaN", "HSE06": 1.01}, {"member": "Pt_Ti in tetragonal SrTiO₃", "note": "Its own record has further notes.", "HSE06": 0.58, "DD-r²SCAN": 0.78, "r²SCAN": 0.2}, {"member": "Pt_Ti in rutile TiO₂", "note": "Its own record has further notes.", "HISS": 0.96}, {"member": "Pt_Ge in rutile GeO₂", "HSE06": 0.49, "r²SCAN": 0.04}, {"member": "Pt_Ga in β-Ga₂O₃", "note": "It lies on site 2 of Ga's 2 kinds (6 O at a mean 2.00 Å in the crystal).", "HSE06": 3.54, "DD-r²SCAN": 4.06, "HISS": 4.06, "r²SCAN": 2.73}, {"member": "Pt_Zr in monoclinic ZrO₂", "HSE06": 0.89, "DD-r²SCAN": 1.23, "r²SCAN": 0.38}, {"member": "Pt_Al in wurtzite AlN", "HSE06": 1.63, "HISS": 1.91}, {"member": "Pt_Hf in Hf₀.₅Zr₀.₅O₂ in hafnia's polar orthorhombic form, with Hf and Zr in alternate (001) planes", "DD-r²SCAN": 1.39, "HISS": 1.45, "r²SCAN": 0.48}, {"member": "Pt_Si in β-Si₃N₄", "note": "Its own record has further notes.", "DD-r²SCAN": 1.34, "HISS": 1.13, "r²SCAN": 0.49}, {"member": "Pt_Mg in rock-salt MgO", "note": "Its own record has further notes.", "HSE06": 3.31, "DD-r²SCAN": 4.14, "HISS": 3.87, "r²SCAN": 2.56}, {"member": "Pt_Si in α-quartz SiO₂", "note": "Its own record has further notes.", "HSE06": 1.44, "DD-r²SCAN": 2.61, "HISS": 1.8}, {"member": "Pt_Al in α-Al₂O₃", "HSE06": 4.09, "DD-r²SCAN": 4.93, "HISS": 4.62, "r²SCAN": 3.37}]}, {"quantity": "the mean of the two charges' relaxation energies, in eV", "methods_and_checks": ["DFT, in supercells of 120 to 224 sites, with the screened hybrid HSE06, r²SCAN with 1/ε∞ of exact exchange (DD-r²SCAN), the middle-range hybrid HISS and plain r²SCAN. Each has its own band edges and its own curves, along the line between the two charges' minima. A small v is a vacancy. These missed their lab check: 20 in HSE06, mostly in GaN, were too large by 0.17 eV on average (53% of their mean), as an offset and not a factor, though changes within a host were good to 28%."], "members": [{"member": "Pt_Ga in In₀.₅Ga₀.₅As, with In and Ga in alternate (001) planes (the real alloy is mostly random)", "note": "Its own record has further notes.", "r²SCAN": 0.06}, {"member": "Pt_Ga in zinc-blende GaAs", "note": "Its own record has further notes."}, {"member": "Pt_In in zinc-blende InP", "note": "Its own record has further notes.", "HISS": 0.17}, {"member": "Pt_Cd in zinc-blende CdTe", "note": "Its own record has further notes."}, {"member": "Pt_Ga in zinc-blende GaP", "note": "Its own record has further notes."}, {"member": "Pt_Zn in wurtzite ZnO", "note": "Its own record has further notes.", "HISS": 1.19, "r²SCAN": 0.82}, {"member": "Pt_Sn in rutile SnO₂", "r²SCAN": 0.59}, {"member": "Pt_Ga in crystalline InGaZnO₄, with Ga and Zn ordered in rows", "note": "Its own record has further notes.", "HISS": 1.25}, {"member": "Pt_Ga in wurtzite GaN", "HSE06": 0.56, "DD-r²SCAN": 0.57, "HISS": 0.62, "r²SCAN": 0.49}, {"member": "Pt_Ti in tetragonal SrTiO₃", "note": "Its own record has further notes. r²SCAN's rests on an extended curve.", "r²SCAN": 0.67}, {"member": "Pt_Ti in rutile TiO₂", "note": "Its own record has further notes. r²SCAN's rests on an extended curve.", "HSE06": 0.82, "DD-r²SCAN": 0.77, "HISS": 1.03, "r²SCAN": 0.55}, {"member": "Pt_Ge in rutile GeO₂", "note": "r²SCAN's rests on an extended curve.", "HSE06": 0.7, "HISS": 0.8, "r²SCAN": 0.57}, {"member": "Pt_Ga in β-Ga₂O₃", "note": "It lies on site 2 of Ga's 2 kinds (6 O at a mean 2.00 Å in the crystal). HSE06's and r²SCAN's rest on an extended curve.", "HSE06": 1.53, "DD-r²SCAN": 1.62, "HISS": 1.68, "r²SCAN": 1.39}, {"member": "Pt_Zr in monoclinic ZrO₂", "note": "r²SCAN's rests on an extended curve.", "DD-r²SCAN": 0.99, "HISS": 1.13, "r²SCAN": 0.68}, {"member": "Pt_Al in wurtzite AlN", "HISS": 0.88, "r²SCAN": 0.72}, {"member": "Pt_Hf in Hf₀.₅Zr₀.₅O₂ in hafnia's polar orthorhombic form, with Hf and Zr in alternate (001) planes", "note": "r²SCAN's rests on an extended curve.", "HSE06": 0.98, "DD-r²SCAN": 1.03, "HISS": 1.15, "r²SCAN": 0.77}, {"member": "Pt_Si in β-Si₃N₄", "note": "Its own record has further notes.", "DD-r²SCAN": 0.64, "r²SCAN": 0.54}, {"member": "Pt_Mg in rock-salt MgO", "note": "Its own record has further notes.", "HSE06": 1.68, "DD-r²SCAN": 1.82, "HISS": 1.83, "r²SCAN": 1.57}, {"member": "Pt_Si in α-quartz SiO₂", "note": "Its own record has further notes.", "HSE06": 1.23, "DD-r²SCAN": 1.32, "HISS": 1.33, "r²SCAN": 1.07}, {"member": "Pt_Al in α-Al₂O₃", "HSE06": 1.64, "DD-r²SCAN": 1.75, "r²SCAN": 1.54}]}, {"quantity": "the classical barrier to capturing an electron, in eV, where the level is in the gap and the curves give one under 2.5", "methods_and_checks": ["DFT, in supercells of 120 to 224 sites, with the screened hybrid HSE06, r²SCAN with 1/ε∞ of exact exchange (DD-r²SCAN), the middle-range hybrid HISS and plain r²SCAN. Each has its own band edges and its own curves, along the line between the two charges' minima. A small v is a vacancy. These missed their lab check: half of 16 in HSE06 were 0.12 to 2.3 eV where the measured activation energy is under 0.09, so a high one doesn't show that the real capture is slow."], "members": [{"member": "Pt_Ga in In₀.₅Ga₀.₅As, with In and Ga in alternate (001) planes (the real alloy is mostly random)", "note": "Its own record has further notes. HSE06's, DD-r²SCAN's and HISS's rest on an extended curve."}, {"member": "Pt_Ga in zinc-blende GaAs", "note": "Its own record has further notes."}, {"member": "Pt_In in zinc-blende InP", "note": "Its own record has further notes."}, {"member": "Pt_Cd in zinc-blende CdTe", "note": "Its own record has further notes. HSE06's is 0.9 to 1.4, by where the extension begins. In HSE06 the range of the electron's barrier includes an extension from a point at which two orbitals seem to mix, which tends to be too high."}, {"member": "Pt_Ga in zinc-blende GaP", "note": "Its own record has further notes. HSE06's is over 2.5."}, {"member": "Pt_Zn in wurtzite ZnO", "note": "Its own record has further notes.", "HSE06": 0.03, "DD-r²SCAN": 0.0, "HISS": 0.0}, {"member": "Pt_Sn in rutile SnO₂"}, {"member": "Pt_Ga in crystalline InGaZnO₄, with Ga and Zn ordered in rows", "note": "Its own record has further notes.", "r²SCAN": 0.03}, {"member": "Pt_Ga in wurtzite GaN"}, {"member": "Pt_Ti in tetragonal SrTiO₃", "note": "Its own record has further notes."}, {"member": "Pt_Ti in rutile TiO₂", "note": "Its own record has further notes."}, {"member": "Pt_Ge in rutile GeO₂"}, {"member": "Pt_Ga in β-Ga₂O₃", "note": "It lies on site 2 of Ga's 2 kinds (6 O at a mean 2.00 Å in the crystal). r²SCAN's rests on an extended curve.", "DD-r²SCAN": 0.0, "HISS": 0.02}, {"member": "Pt_Zr in monoclinic ZrO₂", "note": "HSE06's is over 2.5."}, {"member": "Pt_Al in wurtzite AlN", "note": "HSE06's is over 2.5. r²SCAN's rests on an extended curve."}, {"member": "Pt_Hf in Hf₀.₅Zr₀.₅O₂ in hafnia's polar orthorhombic form, with Hf and Zr in alternate (001) planes", "note": "HSE06's is over 2.5."}, {"member": "Pt_Si in β-Si₃N₄", "note": "Its own record has further notes. HSE06's is over 2.5."}, {"member": "Pt_Mg in rock-salt MgO", "note": "Its own record has further notes."}, {"member": "Pt_Si in α-quartz SiO₂", "note": "Its own record has further notes. HSE06's is over 2.5."}, {"member": "Pt_Al in α-Al₂O₃", "note": "HSE06's, DD-r²SCAN's, HISS's and r²SCAN's rest on an extended curve."}]}, {"quantity": "the classical barrier to capturing a hole, in eV, where the level is in the gap and the curves give one under 2.5", "methods_and_checks": ["DFT, in supercells of 120 to 224 sites, with the screened hybrid HSE06, r²SCAN with 1/ε∞ of exact exchange (DD-r²SCAN), the middle-range hybrid HISS and plain r²SCAN. Each has its own band edges and its own curves, along the line between the two charges' minima. A small v is a vacancy. These missed their lab check: half of 16 in HSE06 were 0.12 to 2.3 eV where the measured activation energy is under 0.09, so a high one doesn't show that the real capture is slow."], "members": [{"member": "Pt_Ga in In₀.₅Ga₀.₅As, with In and Ga in alternate (001) planes (the real alloy is mostly random)", "note": "Its own record has further notes. r²SCAN's rests on an extended curve.", "HSE06": 0.03, "HISS": 0.02, "r²SCAN": 0.01}, {"member": "Pt_Ga in zinc-blende GaAs", "note": "Its own record has further notes. HSE06's, DD-r²SCAN's, HISS's and r²SCAN's rest on an extended curve.", "HSE06": 0.04, "DD-r²SCAN": 0.09, "HISS": 0.02, "r²SCAN": 0.03}, {"member": "Pt_In in zinc-blende InP", "note": "Its own record has further notes. HSE06's, DD-r²SCAN's, HISS's and r²SCAN's rest on an extended curve.", "HSE06": 0.06, "HISS": 0.04, "r²SCAN": 0.05}, {"member": "Pt_Cd in zinc-blende CdTe", "note": "Its own record has further notes. HSE06's, DD-r²SCAN's, HISS's and r²SCAN's rest on an extended curve.", "HSE06": 0.01, "DD-r²SCAN": 0.04, "HISS": 0.0, "r²SCAN": 0.0}, {"member": "Pt_Ga in zinc-blende GaP", "note": "Its own record has further notes. HSE06's, DD-r²SCAN's, HISS's and r²SCAN's rest on an extended curve.", "HISS": 0.06, "r²SCAN": 0.04}, {"member": "Pt_Zn in wurtzite ZnO", "note": "Its own record has further notes. HSE06's, DD-r²SCAN's, HISS's and r²SCAN's rest on an extended curve.", "r²SCAN": 0.01}, {"member": "Pt_Sn in rutile SnO₂", "HSE06": 0.01, "HISS": 0.04, "r²SCAN": 0.03}, {"member": "Pt_Ga in crystalline InGaZnO₄, with Ga and Zn ordered in rows", "note": "Its own record has further notes.", "HSE06": 0.02, "HISS": 0.05, "r²SCAN": 0.04}, {"member": "Pt_Ga in wurtzite GaN", "note": "HSE06's, DD-r²SCAN's, HISS's and r²SCAN's rest on an extended curve.", "r²SCAN": 0.02}, {"member": "Pt_Ti in tetragonal SrTiO₃", "note": "Its own record has further notes. HSE06's, DD-r²SCAN's and r²SCAN's rest on an extended curve.", "HSE06": 0.02, "DD-r²SCAN": 0.0, "HISS": 0.0}, {"member": "Pt_Ti in rutile TiO₂", "note": "Its own record has further notes. DD-r²SCAN's and HISS's rest on an extended curve.", "HSE06": 0.0, "DD-r²SCAN": 0.0, "HISS": 0.0, "r²SCAN": 0.05}, {"member": "Pt_Ge in rutile GeO₂", "note": "DD-r²SCAN's and r²SCAN's rest on an extended curve.", "HSE06": 0.01, "DD-r²SCAN": 0.02, "HISS": 0.0}, {"member": "Pt_Ga in β-Ga₂O₃", "note": "It lies on site 2 of Ga's 2 kinds (6 O at a mean 2.00 Å in the crystal)."}, {"member": "Pt_Zr in monoclinic ZrO₂", "note": "DD-r²SCAN's, HISS's and r²SCAN's rest on an extended curve.", "HSE06": 0.0, "DD-r²SCAN": 0.04, "HISS": 0.01, "r²SCAN": 0.03}, {"member": "Pt_Al in wurtzite AlN", "note": "HSE06's, DD-r²SCAN's and HISS's rest on an extended curve."}, {"member": "Pt_Hf in Hf₀.₅Zr₀.₅O₂ in hafnia's polar orthorhombic form, with Hf and Zr in alternate (001) planes", "note": "HSE06's, DD-r²SCAN's, HISS's and r²SCAN's rest on an extended curve.", "HSE06": 0.0, "DD-r²SCAN": 0.06, "HISS": 0.03, "r²SCAN": 0.02}, {"member": "Pt_Si in β-Si₃N₄", "note": "Its own record has further notes.", "HSE06": 0.03, "r²SCAN": 0.0}, {"member": "Pt_Mg in rock-salt MgO", "note": "Its own record has further notes. HSE06's, DD-r²SCAN's, HISS's and r²SCAN's rest on an extended curve."}, {"member": "Pt_Si in α-quartz SiO₂", "note": "Its own record has further notes. HSE06's, DD-r²SCAN's and HISS's rest on an extended curve.", "HSE06": 0.04, "r²SCAN": 0.0}, {"member": "Pt_Al in α-Al₂O₃"}]}]}